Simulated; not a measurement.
{"material": "PdSb on AlGaSb₂(001)", "family": "metallic compounds on III–V and II–VI semiconductors", "design": {"semiconductor": "AlGaSb2", "face": "(001)", "contact": "PdSb"}, "name": "PdSb on AlGaSb₂(001)", "semiconductor": "AlGaSb2", "semiconductor_face": "(001)", "contact": "PdSb", "contact_structure": "relaxed from COD 1538673", "contact_space_group": "P6_3/mmc", "spin": "none, so any magnetic order is left out", "terminating_element": null, "segregated_element": null, "method": "Periodic cells of alternating semiconductor and contact, each with two interfaces and its own orientation of the contact, which takes the strain. The learned potential PET-MAD chose each cell's endings and arrangement. Our DFT code then relaxed all but the semiconductor's middle in r²SCAN (PAW, 480 eV). A barrier joins r²SCAN's Fermi level to the bulk's HSE06 band edges through the electrostatic potential in that middle, with spin–orbit coupling in the valence edge. It and the interface energy are means of the cell's two interfaces. The interface energy is against the bulk semiconductor and the strained contact, whose strain energy is the learned potential's, at the chemical potentials given, which are in the middle of any range that is left free, and against the pure element for any added atoms. That with no reservoir has each cell at the potentials that favour it least, of those that the two crystals allow with the difference between the two mixed elements held as given. A relaxation has settled once its forces are under 0.12 eV/Å and the next step promises under 0.03 eV, or once they are under 0.35 eV/Å and two steps have gained under 0.03 eV.", "check_against_measurements": {"summary": "This method failed its comparison with measurements on such contacts. Against 47 published barriers of cleanly laid contacts on III–V crystals, nearly all pure metals and two on an antimony-covered face, it was 0.30 eV off (root mean square), and 0.19 eV too low on average. The difference between two contacts on one crystal was 0.22 eV off, which is worse than the 0.17 eV of predicting none, though the difference between two semiconductors under one metal did beat that. These compounds, the ordered alloys and interface energies are unchecked. So these values are this method's, and aren't known to be a real contact's.", "properties": {}}, "notes": ["every interface is clean and at 0 K; the search lets the outer 3 to 4 Å of each crystal mix, which for a reactive metal can take up most or all of the contact, as that may be only 11 Å thick", "the search is short and can miss the lowest arrangement, and the barriers have no image lowering or band bending", "the k-mesh is shifted to leave out the zone's centre, so states at a band's very edge aren't sampled; a negative barrier means that the Fermi level lies in the band, and its size is rough", "VASP supplied the band edges' small steps from the k-mesh to the true extrema, and the spin–orbit shift", "the two mixed elements' chemical potentials differ as the energies of formation of AlSb and GaSb do, or as nearly as the contact allows", "AlGaSb₂ is an ordered crystal, which stands for the alloy with equal parts", "a parent compound's calculated gap is 0.2 to 0.4 eV too narrow, so this crystal's is probably narrower than the real alloy's"], "caution": "Some of these results are doubtful; see the notes after them.", "electron_barrier_eV": 0.48, "hole_barrier_eV": 0.37, "hse06_band_gap_eV": 0.85, "interface_energy_J_per_m2": 0.64, "interface_energy_with_no_reservoir_J_per_m2": 0.81, "values_are": "means over the cells", "cells_without_a_result": 0, "barrier_standard_error_eV": 0.1, "barrier_standard_error_is": "from the 0.14 eV by which such a contact's cells usually scatter", "chemical_potentials_against_the_elements_eV": {"Al": -0.3, "Ga": -0.23, "Sb": -0.23, "Pd": -0.64}, "cells": [{"contact_face": "(10-10)", "contact_strains_percent": [3.6, -5.1], "area_angstrom2": 114.0, "formula": "Al31Ga24Pd51Sb88", "electron_barrier_eV": 0.48, "hole_barrier_eV": 0.37, "interface_energy_J_per_m2": 0.53, "depth_of_the_deepest_atom_whose_bonding_differs_from_the_bulks_angstrom": 4.7, "k_mesh": [4, 2, 1], "largest_force_eV_per_angstrom": 0.081, "relaxation_settled": true, "thickest_mixed_layer_angstrom": 1.4, "contact_atoms": 91, "contact_atoms_over_3.6_angstrom_from_the_semiconductors": 53, "structure_from_the_learned_potential": {"lattice_angstrom": [[4.358, 8.716, 0.0], [-8.716, 8.716, 0.0], [0.021, 1.068, 41.502]], "species": ["Sb", "Sb", "Sb", "Sb", "Sb", "Sb", "Sb", "Sb", "Sb", "Sb", "Pd", "Pd", "Pd", "Pd", "Pd", "Pd", "Pd", "Pd", "Pd", "Pd", "Al", "Al", "Al", "Al", "Al", "Al", "Pd", "Sb", "Sb", "Sb", "Sb", "Sb", "Sb", "Ga", "Ga", "Ga", "Ga", "Ga", "Ga", "Sb", "Sb", "Sb", "Sb", "Sb", "Sb", "Al", "Al", "Al", "Al", "Al", "Al", "Sb", "Sb", "Sb", "Sb", "Sb", "Sb", "Ga", "Ga", "Ga", "Ga", "Ga", "Ga", "Sb", "Sb", "Sb", "Sb", "Sb", "Sb", "Al", "Al", "Al", "Al", "Al", "Al", "Sb", "Sb", "Sb", "Sb", "Sb", "Sb", "Ga", "Ga", "Ga", "Ga", "Ga", "Ga", "Sb", "Sb", "Sb", "Sb", "Sb", "Sb", "Al", "Al", "Al", "Al", "Al", "Al", "Sb", "Sb", "Sb", "Sb", "Sb", "Sb", "Ga", "Ga", "Ga", "Ga", "Ga", "Ga", "Sb", "Sb", "Sb", "Sb", "Sb", "Sb", "Al", "Al", "Pd", "Al", "Al", "Al", "Al", "Al", "Pd", "Pd", "Pd", "Pd", "Pd", "Pd", "Pd", "Pd", "Pd", "Sb", "Sb", "Sb", "Sb", "Sb", "Sb", "Sb", "Sb", "Sb", "Sb", "Pd", "Pd", "Pd", "Pd", "Pd", "Pd", "Pd", "Pd", "Pd", "Pd", "Sb", "Sb", "Sb", "Sb", "Sb", "Sb", "Sb", "Sb", "Sb", "Sb", "Pd", "Pd", "Pd", "Pd", "Pd", "Pd", "Pd", "Pd", "Pd", "Pd", "Sb", "Sb", "Sb", "Sb", "Sb", "Sb", "Sb", "Sb", "Sb", "Sb", "Pd", "Pd", "Pd", "Pd", "Pd", "Pd", "Pd", "Pd", "Pd", "Pd"], "cartesian_positions_angstrom": [[-1.271, 7.562, -14.392], [-4.892, 5.908, -14.321], [1.107, 2.511, -14.309], [-4.077, 13.16, -14.271], [2.046, 9.407, -14.092], [1.577, 5.774, -13.306], [-3.411, 16.488, -13.195], [-1.004, 11.251, -13.145], [-4.633, 10.035, -13.077], [-2.09, 4.417, -12.932], [-2.407, 8.855, -12.409], [-5.218, 7.574, -12.306], [3.338, 8.938, -11.754], [0.402, 3.738, -12.003], [-0.583, 6.574, -11.954], [-7.01, 10.045, -11.862], [-3.204, 12.263, -11.833], [-4.938, 14.577, -11.861], [0.534, 9.382, -11.789], [-0.274, 13.523, -11.827], [-5.848, 12.245, -11.359], [-2.89, 6.735, -11.133], [-2.465, 14.595, -11.079], [-2.133, 2.336, -11.02], [1.784, 7.249, -10.833], [-2.03, 10.365, -10.518], [-3.997, 8.771, -10.035], [0.175, 2.155, -9.581], [-4.331, 11.331, -9.36], [-4.781, 6.268, -9.298], [-4.525, 15.352, -9.282], [-0.309, 6.505, -9.265], [0.18, 10.8, -9.173], [-4.352, 4.241, -7.622], [-4.371, 8.742, -7.653], [-4.362, 13.292, -7.606], [0.005, 0.115, -7.771], [0.019, 4.29, -7.812], [0.004, 8.623, -7.681], [-2.179, 13.075, -6.152], [-6.537, 8.716, -6.152], [2.179, 4.358, -6.152], [2.179, 8.716, -6.152], [-2.179, 4.358, -6.152], [-2.179, 8.716, -6.152], [-2.179, 10.896, -4.608], [-6.537, 6.537, -4.608], [-6.537, 10.896, -4.608], [2.179, 6.537, -4.608], [-2.179, 2.179, -4.608], [-2.179, 6.537, -4.608], [0.0, 10.896, -3.064], [-4.358, 6.537, -3.064], [-4.358, 10.896, -3.064], [-4.358, 15.254, -3.064], [0.0, 2.179, -3.064], [0.0, 6.537, -3.064], [-4.358, 4.358, -1.532], [-4.358, 8.716, -1.532], [-4.358, 13.075, -1.532], [0.0, 0.0, -1.532], [0.0, 4.358, -1.532], [0.0, 8.716, -1.532], [-2.179, 13.075, 0.0], [-6.537, 8.716, 0.0], [2.179, 4.358, 0.0], [2.179, 8.716, 0.0], [-2.179, 4.358, 0.0], [-2.179, 8.716, 0.0], [-2.179, 10.896, 1.544], [-6.537, 6.537, 1.544], [-6.537, 10.896, 1.544], [2.179, 6.537, 1.544], [-2.179, 2.179, 1.544], [-2.179, 6.537, 1.544], [0.0, 10.896, 3.088], [-4.358, 6.537, 3.088], [-4.358, 10.896, 3.088], [-4.358, 15.254, 3.088], [0.0, 2.179, 3.088], [0.0, 6.537, 3.088], [-4.358, 4.358, 4.62], [-4.358, 8.716, 4.62], [-4.358, 13.075, 4.62], [0.0, 0.0, 4.62], [0.0, 4.358, 4.62], [0.0, 8.716, 4.62], [-2.179, 13.075, 6.152], [-6.537, 8.716, 6.152], [2.179, 4.358, 6.152], [2.179, 8.716, 6.152], [-2.179, 4.358, 6.152], [-2.179, 8.716, 6.152], [-2.212, 10.896, 7.682], [-6.518, 6.539, 7.688], [-6.527, 10.882, 7.692], [2.154, 6.547, 7.696], [-2.196, 2.173, 7.69], [-2.17, 6.544, 7.691], [0.001, 2.163, 9.204], [-4.353, 15.198, 9.201], [-0.042, 10.849, 9.218], [-0.018, 6.61, 9.264], [-4.341, 6.6, 9.256], [-4.357, 10.845, 9.275], [-0.01, 13.065, 10.652], [0.096, 4.375, 10.692], [-4.348, 17.377, 10.703], [-4.466, 13.035, 10.772], [-0.115, 8.772, 10.902], [-4.174, 8.721, 10.922], [-2.171, 4.255, 12.164], [-2.211, 13.159, 12.209], [2.196, 8.606, 12.247], [-6.518, 8.918, 12.299], [2.105, 4.389, 12.416], [-2.111, 8.603, 12.686], [-1.085, 2.108, 13.416], [-2.311, 15.313, 13.77], [-7.234, 10.955, 13.906], [1.846, 6.561, 14.109], [-2.059, 6.106, 14.094], [-0.789, 12.157, 14.347], [-4.761, 11.13, 14.599], [-8.047, 8.856, 14.861], [-2.685, 3.659, 14.846], [-2.443, 10.194, 14.891], [-3.035, 12.972, 14.96], [2.466, 8.888, 15.007], [-5.46, 8.747, 15.03], [-4.49, 5.855, 15.15], [0.175, 4.836, 15.058], [-0.329, 7.599, 15.107], [-4.566, 15.335, 15.3], [0.228, 10.061, 15.993], [-0.512, 2.539, 16.199], [-5.932, 13.163, 16.179], [-3.065, 7.927, 16.242], [-2.258, 15.031, 16.612], [-2.741, 11.472, 17.339], [-3.543, 4.453, 17.374], [-0.113, 6.204, 17.39], [3.252, 7.994, 17.498], [-6.156, 9.595, 17.482], [-3.777, 9.25, 18.71], [2.287, 5.746, 18.661], [-0.295, 10.938, 18.519], [-7.368, 7.543, 18.846], [-1.21, 4.029, 18.698], [-2.515, 6.646, 18.651], [-5.164, 11.862, 18.577], [0.924, 8.314, 18.826], [-1.552, 13.559, 18.772], [0.135, 1.437, 18.652], [-4.9, 7.096, 20.002], [1.19, 3.581, 19.96], [-1.425, 8.84, 19.986], [-4.022, 13.97, 19.95], [2.068, 10.54, 19.926], [-1.889, 5.371, 21.025], [-4.49, 10.601, 21.014], [1.65, 6.981, 21.075], [-0.918, 12.173, 21.022], [-7.964, 8.864, 21.09], [-2.102, 10.084, 22.361], [-4.651, 15.326, 22.296], [-2.907, 3.138, 22.317], [-5.513, 8.407, 22.37], [0.479, 4.841, 22.323], [-0.758, 7.494, 22.358], [-3.329, 12.71, 22.302], [2.708, 9.224, 22.302], [-4.26, 5.741, 22.331], [-6.87, 10.993, 22.338], [-3.169, 7.94, 23.667], [-5.76, 13.16, 23.533], [0.34, 9.676, 23.605], [-2.269, 14.889, 23.594], [-0.577, 2.706, 23.669], [-0.128, 6.11, 24.695], [-2.716, 11.36, 24.713], [3.444, 7.912, 24.63], [-3.619, 4.41, 24.67], [-6.133, 9.71, 24.727], [-0.292, 10.97, 25.965], [-7.231, 7.548, 25.915], [-1.353, 3.964, 26.159], [-3.785, 9.326, 26.294], [2.274, 5.71, 25.859], [1.139, 8.396, 25.913], [-1.691, 13.543, 25.936], [0.101, 1.392, 25.95], [-2.52, 6.578, 25.917], [-5.101, 11.931, 25.906]]}, "structure_relaxed_in_r2scan": {"lattice_angstrom": [[4.358, 8.716, 0.0], [-8.716, 8.716, 0.0], [0.003, 0.995, 41.441]], "species": ["Sb", "Sb", "Sb", "Sb", "Sb", "Sb", "Sb", "Sb", "Sb", "Sb", "Pd", "Pd", "Pd", "Pd", "Pd", "Pd", "Pd", "Pd", "Pd", "Pd", "Al", "Al", "Al", "Al", "Al", "Al", "Pd", "Sb", "Sb", "Sb", "Sb", "Sb", "Sb", "Ga", "Ga", "Ga", "Ga", "Ga", "Ga", "Sb", "Sb", "Sb", "Sb", "Sb", "Sb", "Al", "Al", "Al", "Al", "Al", "Al", "Sb", "Sb", "Sb", "Sb", "Sb", "Sb", "Ga", "Ga", "Ga", "Ga", "Ga", "Ga", "Sb", "Sb", "Sb", "Sb", "Sb", "Sb", "Al", "Al", "Al", "Al", "Al", "Al", "Sb", "Sb", "Sb", "Sb", "Sb", "Sb", "Ga", "Ga", "Ga", "Ga", "Ga", "Ga", "Sb", "Sb", "Sb", "Sb", "Sb", "Sb", "Al", "Al", "Al", "Al", "Al", "Al", "Sb", "Sb", "Sb", "Sb", "Sb", "Sb", "Ga", "Ga", "Ga", "Ga", "Ga", "Ga", "Sb", "Sb", "Sb", "Sb", "Sb", "Sb", "Al", "Al", "Pd", "Al", "Al", "Al", "Al", "Al", "Pd", "Pd", "Pd", "Pd", "Pd", "Pd", "Pd", "Pd", "Pd", "Sb", "Sb", "Sb", "Sb", "Sb", "Sb", "Sb", "Sb", "Sb", "Sb", "Pd", "Pd", "Pd", "Pd", "Pd", "Pd", "Pd", "Pd", "Pd", "Pd", "Sb", "Sb", "Sb", "Sb", "Sb", "Sb", "Sb", "Sb", "Sb", "Sb", "Pd", "Pd", "Pd", "Pd", "Pd", "Pd", "Pd", "Pd", "Pd", "Pd", "Sb", "Sb", "Sb", "Sb", "Sb", "Sb", "Sb", "Sb", "Sb", "Sb", "Pd", "Pd", "Pd", "Pd", "Pd", "Pd", "Pd", "Pd", "Pd", "Pd"], "cartesian_positions_angstrom": [[-1.256, 7.633, -14.356], [-4.883, 5.995, -14.319], [1.128, 2.576, -14.352], [-4.03, 13.168, -14.283], [2.06, 9.443, -14.128], [1.583, 5.811, -13.324], [-3.411, 16.477, -13.203], [-0.974, 11.326, -13.134], [-4.635, 10.076, -13.096], [-2.091, 4.358, -12.873], [-2.413, 8.886, -12.374], [-5.235, 7.652, -12.253], [3.312, 8.896, -11.805], [0.469, 3.78, -12.014], [-0.562, 6.556, -11.946], [-7.055, 10.04, -11.884], [-3.187, 12.3, -11.822], [-4.94, 14.562, -11.872], [0.521, 9.311, -11.859], [-0.298, 13.639, -11.829], [-5.83, 12.211, -11.364], [-2.882, 6.73, -11.14], [-2.49, 14.635, -11.06], [-2.166, 2.263, -11.011], [1.763, 7.25, -10.801], [-2.037, 10.437, -10.523], [-3.948, 8.755, -9.982], [0.155, 2.133, -9.617], [-4.352, 11.298, -9.34], [-4.805, 6.279, -9.27], [-4.588, 15.323, -9.272], [-0.357, 6.489, -9.25], [0.176, 10.797, -9.172], [-4.348, 4.238, -7.623], [-4.379, 8.721, -7.624], [-4.357, 13.259, -7.599], [0.012, 0.117, -7.794], [0.017, 4.253, -7.83], [0.005, 8.623, -7.682], [-2.179, 13.075, -6.152], [-6.537, 8.716, -6.152], [2.179, 4.358, -6.152], [2.179, 8.716, -6.152], [-2.179, 4.358, -6.152], [-2.179, 8.716, -6.152], [-2.179, 10.896, -4.608], [-6.537, 6.537, -4.608], [-6.537, 10.896, -4.608], [2.179, 6.537, -4.608], [-2.179, 2.179, -4.608], [-2.179, 6.537, -4.608], [0.0, 10.896, -3.064], [-4.358, 6.537, -3.064], [-4.358, 10.896, -3.064], [-4.358, 15.254, -3.064], [0.0, 2.179, -3.064], [0.0, 6.537, -3.064], [-4.358, 4.358, -1.532], [-4.358, 8.716, -1.532], [-4.358, 13.075, -1.532], [0.0, 0.0, -1.532], [0.0, 4.358, -1.532], [0.0, 8.716, -1.532], [-2.179, 13.075, 0.0], [-6.537, 8.716, 0.0], [2.179, 4.358, 0.0], [2.179, 8.716, 0.0], [-2.179, 4.358, 0.0], [-2.179, 8.716, 0.0], [-2.179, 10.896, 1.544], [-6.537, 6.537, 1.544], [-6.537, 10.896, 1.544], [2.179, 6.537, 1.544], [-2.179, 2.179, 1.544], [-2.179, 6.537, 1.544], [0.0, 10.896, 3.088], [-4.358, 6.537, 3.088], [-4.358, 10.896, 3.088], [-4.358, 15.254, 3.088], [0.0, 2.179, 3.088], [0.0, 6.537, 3.088], [-4.358, 4.358, 4.62], [-4.358, 8.716, 4.62], [-4.358, 13.075, 4.62], [0.0, 0.0, 4.62], [0.0, 4.358, 4.62], [0.0, 8.716, 4.62], [-2.179, 13.075, 6.152], [-6.537, 8.716, 6.152], [2.179, 4.358, 6.152], [2.179, 8.716, 6.152], [-2.179, 4.358, 6.152], [-2.179, 8.716, 6.152], [-2.209, 10.896, 7.693], [-6.521, 6.537, 7.695], [-6.529, 10.881, 7.702], [2.153, 6.548, 7.708], [-2.195, 2.174, 7.705], [-2.172, 6.545, 7.703], [0.004, 2.16, 9.228], [-4.35, 15.2, 9.216], [-0.044, 10.855, 9.236], [-0.018, 6.612, 9.279], [-4.35, 6.593, 9.261], [-4.359, 10.846, 9.28], [-0.003, 13.066, 10.676], [0.104, 4.374, 10.714], [-4.345, 17.37, 10.737], [-4.467, 13.036, 10.786], [-0.125, 8.778, 10.926], [-4.175, 8.712, 10.92], [-2.171, 4.265, 12.169], [-2.206, 13.171, 12.224], [2.196, 8.623, 12.271], [-6.513, 8.91, 12.303], [2.121, 4.422, 12.412], [-2.139, 8.61, 12.689], [-1.047, 2.124, 13.441], [-2.345, 15.323, 13.78], [-7.2, 10.984, 13.911], [1.838, 6.55, 14.128], [-2.033, 6.131, 14.101], [-0.761, 12.103, 14.387], [-4.738, 11.12, 14.584], [-8.057, 8.877, 14.847], [-2.643, 3.669, 14.838], [-2.444, 10.177, 14.911], [-3.005, 12.949, 14.964], [2.448, 8.9, 15.03], [-5.479, 8.726, 15.037], [-4.477, 5.836, 15.135], [0.177, 4.808, 15.069], [-0.313, 7.587, 15.159], [-4.563, 15.334, 15.287], [0.205, 10.035, 16.07], [-0.494, 2.539, 16.253], [-5.939, 13.169, 16.222], [-3.036, 7.914, 16.283], [-2.243, 15.028, 16.6], [-2.768, 11.503, 17.367], [-3.513, 4.462, 17.376], [-0.086, 6.153, 17.409], [3.252, 7.974, 17.52], [-6.144, 9.555, 17.5], [-3.76, 9.258, 18.717], [2.287, 5.755, 18.717], [-0.301, 10.99, 18.548], [-7.391, 7.506, 18.846], [-1.209, 4.015, 18.709], [-2.481, 6.644, 18.66], [-5.223, 11.848, 18.564], [0.893, 8.342, 18.767], [-1.528, 13.591, 18.765], [0.16, 1.421, 18.675], [-4.895, 7.114, 19.994], [1.178, 3.582, 19.98], [-1.416, 8.855, 19.995], [-4.014, 13.919, 19.928], [2.07, 10.533, 19.919], [-1.889, 5.403, 21.039], [-4.498, 10.593, 21.001], [1.62, 7.012, 21.068], [-0.9, 12.205, 21.01], [-7.97, 8.881, 21.074], [-2.06, 10.125, 22.33], [-4.651, 15.328, 22.25], [-2.888, 3.172, 22.291], [-5.549, 8.401, 22.324], [0.472, 4.849, 22.313], [-0.773, 7.512, 22.367], [-3.336, 12.708, 22.29], [2.694, 9.223, 22.283], [-4.256, 5.774, 22.331], [-6.874, 11.0, 22.342], [-3.19, 8.002, 23.624], [-5.764, 13.184, 23.494], [0.354, 9.697, 23.594], [-2.277, 14.881, 23.57], [-0.58, 2.708, 23.642], [-0.138, 6.071, 24.677], [-2.717, 11.379, 24.669], [3.427, 7.917, 24.587], [-3.615, 4.42, 24.631], [-6.116, 9.682, 24.679], [-0.281, 10.962, 25.927], [-7.236, 7.541, 25.855], [-1.381, 3.98, 26.122], [-3.765, 9.307, 26.209], [2.31, 5.718, 25.802], [1.099, 8.34, 25.883], [-1.677, 13.551, 25.902], [0.086, 1.383, 25.891], [-2.526, 6.624, 25.841], [-5.118, 11.906, 25.82]]}}, {"contact_face": "(10-11)", "contact_strains_percent": [6.1, -2.0], "area_angstrom2": 114.0, "formula": "Al24Ga25Pd42Sb88", "electron_barrier_eV": 0.48, "hole_barrier_eV": 0.37, "interface_energy_J_per_m2": 0.75, "k_mesh": [4, 2, 1], "largest_force_eV_per_angstrom": 0.101, "relaxation_settled": true, "thickest_mixed_layer_angstrom": 0.1, "contact_atoms": 82, "contact_atoms_over_3.6_angstrom_from_the_semiconductors": 56, "structure_from_the_learned_potential": {"lattice_angstrom": [[8.716, 0.0, 0.0], [0.0, 13.075, 0.0], [-1.948, -3.608, 39.774]], "species": ["Sb", "Pd", "Pd", "Pd", "Pd", "Pd", "Sb", "Sb", "Sb", "Sb", "Pd", "Pd", "Sb", "Sb", "Sb", "Sb", "Sb", "Pd", "Pd", "Pd", "Sb", "Sb", "Pd", "Pd", "Al", "Al", "Al", "Pd", "Al", "Al", "Al", "Sb", "Sb", "Sb", "Sb", "Sb", "Sb", "Ga", "Ga", "Ga", "Ga", "Ga", "Ga", "Sb", "Sb", "Sb", "Sb", "Sb", "Sb", "Al", "Al", "Al", "Al", "Al", "Al", "Sb", "Sb", "Sb", "Sb", "Sb", "Sb", "Ga", "Ga", "Ga", "Ga", "Ga", "Ga", "Sb", "Sb", "Sb", "Sb", "Sb", "Sb", "Al", "Al", "Al", "Al", "Al", "Al", "Sb", "Sb", "Sb", "Sb", "Sb", "Sb", "Ga", "Ga", "Ga", "Ga", "Ga", "Ga", "Sb", "Sb", "Sb", "Sb", "Sb", "Sb", "Al", "Al", "Al", "Al", "Al", "Al", "Sb", "Sb", "Sb", "Sb", "Sb", "Sb", "Ga", "Ga", "Ga", "Ga", "Ga", "Ga", "Sb", "Sb", "Sb", "Sb", "Sb", "Sb", "Ga", "Pd", "Pd", "Pd", "Pd", "Pd", "Sb", "Sb", "Pd", "Pd", "Sb", "Sb", "Pd", "Sb", "Pd", "Sb", "Sb", "Sb", "Pd", "Pd", "Pd", "Pd", "Sb", "Sb", "Sb", "Sb", "Pd", "Pd", "Pd", "Pd", "Sb", "Sb", "Sb", "Sb", "Pd", "Pd", "Pd", "Pd", "Sb", "Sb", "Sb", "Sb", "Pd", "Pd", "Pd", "Pd", "Sb", "Sb", "Sb", "Sb", "Pd", "Pd", "Pd", "Pd", "Sb", "Sb", "Sb", "Sb"], "cartesian_positions_angstrom": [[1.908, 8.362, -15.931], [1.894, 6.144, -17.542], [4.16, 6.646, -15.824], [6.233, 0.122, -15.519], [8.415, 6.73, -15.698], [1.921, 0.102, -15.388], [6.264, 8.491, -15.398], [4.087, 1.938, -15.172], [8.452, 1.861, -15.02], [2.037, 9.084, -12.991], [8.56, 4.451, -13.901], [4.279, 4.428, -13.895], [4.38, 6.994, -13.184], [5.619, 13.009, -12.928], [-0.199, 6.989, -13.025], [8.201, 10.543, -13.121], [1.902, -0.002, -12.592], [6.374, 8.64, -12.594], [3.984, 10.947, -12.74], [4.233, 2.144, -12.213], [6.44, 4.218, -12.239], [2.095, 4.296, -12.23], [-0.018, 2.265, -12.123], [7.846, 12.648, -11.543], [2.301, 10.902, -10.73], [6.138, 10.693, -11.114], [6.536, 1.731, -10.937], [3.783, 8.622, -11.052], [6.463, 6.729, -10.88], [2.15, 1.983, -10.735], [2.12, 6.694, -10.822], [4.413, 2.104, -9.267], [4.399, 10.845, -9.097], [-0.07, 10.917, -9.404], [-0.048, 2.159, -9.212], [4.349, 6.507, -9.21], [8.655, 6.597, -9.266], [0.006, -0.085, -7.722], [8.711, 4.414, -7.722], [8.704, 8.764, -7.727], [4.356, 0.0, -7.641], [4.359, 4.29, -7.69], [4.358, 8.632, -7.63], [6.537, 13.075, -6.152], [6.537, 4.358, -6.152], [6.537, 8.716, -6.152], [2.179, 0.0, -6.152], [2.179, 4.358, -6.152], [2.179, 8.716, -6.152], [6.537, 10.896, -4.608], [6.537, 2.179, -4.608], [6.537, 6.537, -4.608], [2.179, 10.896, -4.608], [2.179, 2.179, -4.608], [2.179, 6.537, -4.608], [0.0, 10.896, -3.064], [8.716, 2.179, -3.064], [8.716, 6.537, -3.064], [4.358, 10.896, -3.064], [4.358, 2.179, -3.064], [4.358, 6.537, -3.064], [0.0, 0.0, -1.532], [8.716, 4.358, -1.532], [8.716, 8.716, -1.532], [4.358, 0.0, -1.532], [4.358, 4.358, -1.532], [4.358, 8.716, -1.532], [6.537, 13.075, 0.0], [6.537, 4.358, 0.0], [6.537, 8.716, 0.0], [2.179, 0.0, 0.0], [2.179, 4.358, 0.0], [2.179, 8.716, 0.0], [6.537, 10.896, 1.544], [6.537, 2.179, 1.544], [6.537, 6.537, 1.544], [2.179, 10.896, 1.544], [2.179, 2.179, 1.544], [2.179, 6.537, 1.544], [0.0, 10.896, 3.088], [8.716, 2.179, 3.088], [8.716, 6.537, 3.088], [4.358, 10.896, 3.088], [4.358, 2.179, 3.088], [4.358, 6.537, 3.088], [0.0, 0.0, 4.62], [8.716, 4.358, 4.62], [8.716, 8.716, 4.62], [4.358, 0.0, 4.62], [4.358, 4.358, 4.62], [4.358, 8.716, 4.62], [6.537, 13.075, 6.152], [6.537, 4.358, 6.152], [6.537, 8.716, 6.152], [2.179, 0.0, 6.152], [2.179, 4.358, 6.152], [2.179, 8.716, 6.152], [6.532, 10.913, 7.691], [6.505, 2.181, 7.714], [6.593, 6.52, 7.674], [2.181, 10.912, 7.679], [2.136, 2.182, 7.716], [2.177, 6.52, 7.672], [4.388, 6.348, 9.14], [0.035, 6.504, 9.254], [4.347, 10.872, 9.237], [4.314, 2.142, 9.271], [0.007, 10.961, 9.237], [8.672, 2.175, 9.276], [4.51, 8.543, 10.533], [0.105, 8.76, 10.669], [8.68, 4.345, 10.854], [4.282, 13.021, 10.866], [4.342, 4.291, 10.873], [8.619, 13.043, 10.912], [2.355, 8.57, 12.095], [6.621, 8.693, 12.118], [2.009, 1.08, 12.25], [6.468, 0.878, 12.304], [6.513, 4.407, 12.433], [2.144, 4.377, 12.425], [3.856, 10.67, 12.951], [6.304, 11.064, 13.328], [4.112, 0.017, 13.466], [8.624, 0.094, 13.712], [6.514, 6.726, 13.88], [2.181, 6.714, 13.927], [4.32, 2.38, 14.992], [8.679, 2.462, 15.016], [6.508, 4.199, 15.103], [2.171, 4.182, 15.094], [6.495, 9.077, 15.206], [2.108, 9.066, 15.266], [8.662, 10.866, 15.458], [2.061, 12.602, 15.339], [4.24, 10.918, 15.433], [6.537, 12.547, 15.542], [8.691, 6.021, 15.38], [4.347, 6.008, 15.41], [4.308, 8.51, 16.841], [8.652, 8.477, 16.869], [6.411, 1.886, 16.688], [2.198, 1.862, 16.687], [6.501, 4.36, 17.875], [2.146, 4.354, 17.854], [8.665, 10.896, 18.207], [4.288, 10.97, 18.147], [8.695, 6.041, 18.118], [4.311, 6.094, 18.144], [2.042, 12.673, 18.4], [6.573, 12.684, 18.431], [6.49, 7.821, 18.434], [2.131, 7.835, 18.448], [8.669, 1.531, 18.158], [4.302, 1.248, 18.406], [2.198, 10.247, 19.801], [6.379, 10.252, 19.781], [4.319, 3.705, 19.52], [8.662, 3.718, 19.676], [8.682, 6.149, 20.933], [4.306, 6.188, 20.912], [2.254, 12.525, 21.224], [6.393, 12.53, 21.224], [2.084, 7.89, 21.234], [6.556, 7.875, 21.134], [4.302, 1.311, 21.225], [8.684, 0.434, 20.464], [8.678, 9.58, 21.584], [4.304, 9.564, 21.53], [2.284, 3.216, 21.231], [6.321, 3.207, 21.291], [4.355, 12.012, 22.918], [8.633, 11.961, 22.851], [6.338, 5.588, 22.648], [2.292, 5.577, 22.679], [2.122, 7.889, 24.151], [6.472, 8.019, 23.932], [4.412, 1.329, 24.09], [8.791, 1.057, 24.314]]}, "structure_relaxed_in_r2scan": {"lattice_angstrom": [[8.716, 0.0, 0.0], [0.0, 13.075, 0.0], [-1.941, -3.539, 39.756]], "species": ["Sb", "Pd", "Pd", "Pd", "Pd", "Pd", "Sb", "Sb", "Sb", "Sb", "Pd", "Pd", "Sb", "Sb", "Sb", "Sb", "Sb", "Pd", "Pd", "Pd", "Sb", "Sb", "Pd", "Pd", "Al", "Al", "Al", "Pd", "Al", "Al", "Al", "Sb", "Sb", "Sb", "Sb", "Sb", "Sb", "Ga", "Ga", "Ga", "Ga", "Ga", "Ga", "Sb", "Sb", "Sb", "Sb", "Sb", "Sb", "Al", "Al", "Al", "Al", "Al", "Al", "Sb", "Sb", "Sb", "Sb", "Sb", "Sb", "Ga", "Ga", "Ga", "Ga", "Ga", "Ga", "Sb", "Sb", "Sb", "Sb", "Sb", "Sb", "Al", "Al", "Al", "Al", "Al", "Al", "Sb", "Sb", "Sb", "Sb", "Sb", "Sb", "Ga", "Ga", "Ga", "Ga", "Ga", "Ga", "Sb", "Sb", "Sb", "Sb", "Sb", "Sb", "Al", "Al", "Al", "Al", "Al", "Al", "Sb", "Sb", "Sb", "Sb", "Sb", "Sb", "Ga", "Ga", "Ga", "Ga", "Ga", "Ga", "Sb", "Sb", "Sb", "Sb", "Sb", "Sb", "Ga", "Pd", "Pd", "Pd", "Pd", "Pd", "Sb", "Sb", "Pd", "Pd", "Sb", "Sb", "Pd", "Sb", "Pd", "Sb", "Sb", "Sb", "Pd", "Pd", "Pd", "Pd", "Sb", "Sb", "Sb", "Sb", "Pd", "Pd", "Pd", "Pd", "Sb", "Sb", "Sb", "Sb", "Pd", "Pd", "Pd", "Pd", "Sb", "Sb", "Sb", "Sb", "Pd", "Pd", "Pd", "Pd", "Sb", "Sb", "Sb", "Sb", "Pd", "Pd", "Pd", "Pd", "Sb", "Sb", "Sb", "Sb"], "cartesian_positions_angstrom": [[1.902, 8.394, -15.846], [1.882, 6.218, -17.404], [4.232, 6.586, -15.865], [6.219, 0.025, -15.526], [8.347, 6.722, -15.726], [1.939, 0.026, -15.403], [6.241, 8.472, -15.436], [4.074, 1.865, -15.182], [8.43, 1.791, -15.028], [1.994, 8.976, -12.83], [8.573, 4.442, -13.909], [4.308, 4.413, -13.918], [4.368, 6.996, -13.235], [5.571, 12.954, -12.929], [-0.307, 6.986, -13.098], [8.184, 10.52, -13.138], [1.917, -0.062, -12.616], [6.325, 8.672, -12.609], [3.946, 10.866, -12.739], [4.18, 2.106, -12.284], [6.429, 4.268, -12.236], [2.095, 4.356, -12.249], [-0.032, 2.269, -12.12], [7.82, 12.65, -11.569], [2.339, 10.895, -10.694], [6.148, 10.682, -11.094], [6.508, 1.74, -10.979], [3.862, 8.629, -10.973], [6.467, 6.754, -10.89], [2.149, 1.985, -10.78], [2.173, 6.695, -10.77], [4.406, 2.12, -9.285], [4.433, 10.892, -9.063], [-0.054, 10.934, -9.406], [-0.042, 2.152, -9.239], [4.391, 6.508, -9.171], [8.663, 6.622, -9.271], [0.005, -0.081, -7.725], [8.711, 4.417, -7.741], [8.705, 8.782, -7.726], [4.36, 0.038, -7.63], [4.358, 4.276, -7.683], [4.359, 8.661, -7.628], [6.537, 13.075, -6.152], [6.537, 4.358, -6.152], [6.537, 8.716, -6.152], [2.179, 0.0, -6.152], [2.179, 4.358, -6.152], [2.179, 8.716, -6.152], [6.537, 10.896, -4.608], [6.537, 2.179, -4.608], [6.537, 6.537, -4.608], [2.179, 10.896, -4.608], [2.179, 2.179, -4.608], [2.179, 6.537, -4.608], [0.0, 10.896, -3.064], [8.716, 2.179, -3.064], [8.716, 6.537, -3.064], [4.358, 10.896, -3.064], [4.358, 2.179, -3.064], [4.358, 6.537, -3.064], [0.0, 0.0, -1.532], [8.716, 4.358, -1.532], [8.716, 8.716, -1.532], [4.358, 0.0, -1.532], [4.358, 4.358, -1.532], [4.358, 8.716, -1.532], [6.537, 13.075, 0.0], [6.537, 4.358, 0.0], [6.537, 8.716, 0.0], [2.179, 0.0, 0.0], [2.179, 4.358, 0.0], [2.179, 8.716, 0.0], [6.537, 10.896, 1.544], [6.537, 2.179, 1.544], [6.537, 6.537, 1.544], [2.179, 10.896, 1.544], [2.179, 2.179, 1.544], [2.179, 6.537, 1.544], [0.0, 10.896, 3.088], [8.716, 2.179, 3.088], [8.716, 6.537, 3.088], [4.358, 10.896, 3.088], [4.358, 2.179, 3.088], [4.358, 6.537, 3.088], [0.0, 0.0, 4.62], [8.716, 4.358, 4.62], [8.716, 8.716, 4.62], [4.358, 0.0, 4.62], [4.358, 4.358, 4.62], [4.358, 8.716, 4.62], [6.537, 13.075, 6.152], [6.537, 4.358, 6.152], [6.537, 8.716, 6.152], [2.179, 0.0, 6.152], [2.179, 4.358, 6.152], [2.179, 8.716, 6.152], [6.542, 10.911, 7.704], [6.504, 2.183, 7.722], [6.6, 6.518, 7.684], [2.19, 10.908, 7.695], [2.134, 2.185, 7.719], [2.177, 6.52, 7.686], [4.394, 6.346, 9.146], [0.036, 6.516, 9.282], [4.361, 10.882, 9.25], [4.31, 2.147, 9.28], [0.016, 10.964, 9.246], [8.672, 2.19, 9.284], [4.494, 8.538, 10.542], [0.09, 8.772, 10.705], [8.688, 4.352, 10.88], [4.262, 13.03, 10.873], [4.342, 4.297, 10.888], [8.63, 13.055, 10.904], [2.35, 8.595, 12.099], [6.592, 8.72, 12.138], [2.002, 1.085, 12.27], [6.468, 0.86, 12.3], [6.513, 4.423, 12.439], [2.154, 4.401, 12.441], [3.826, 10.672, 13.014], [6.281, 11.087, 13.349], [4.113, 0.032, 13.465], [8.63, 0.094, 13.695], [6.52, 6.732, 13.896], [2.177, 6.731, 13.941], [4.319, 2.387, 14.979], [8.675, 2.455, 15.028], [6.494, 4.196, 15.101], [2.168, 4.178, 15.106], [6.495, 9.085, 15.239], [2.1, 9.096, 15.291], [8.648, 10.883, 15.504], [2.055, 12.596, 15.359], [4.236, 10.932, 15.473], [6.53, 12.564, 15.558], [8.696, 5.988, 15.429], [4.347, 6.034, 15.433], [4.302, 8.513, 16.852], [8.662, 8.451, 16.87], [6.382, 1.898, 16.697], [2.22, 1.859, 16.689], [6.487, 4.369, 17.885], [2.153, 4.354, 17.87], [8.667, 10.847, 18.228], [4.289, 11.027, 18.161], [8.689, 6.04, 18.184], [4.323, 6.093, 18.162], [1.969, 12.693, 18.474], [6.667, 12.694, 18.45], [6.483, 7.837, 18.416], [2.142, 7.838, 18.43], [8.678, 1.51, 18.13], [4.298, 1.207, 18.403], [2.219, 10.237, 19.798], [6.362, 10.256, 19.779], [4.322, 3.678, 19.545], [8.658, 3.679, 19.702], [8.682, 6.149, 20.941], [4.307, 6.188, 20.897], [2.207, 12.517, 21.226], [6.425, 12.551, 21.208], [2.084, 7.889, 21.221], [6.557, 7.866, 21.11], [4.296, 1.273, 21.229], [8.686, 0.653, 20.557], [8.686, 9.572, 21.551], [4.306, 9.566, 21.508], [2.268, 3.136, 21.186], [6.326, 3.15, 21.252], [4.374, 11.995, 22.892], [8.626, 11.954, 22.831], [6.383, 5.581, 22.601], [2.243, 5.532, 22.598], [2.123, 7.88, 24.102], [6.493, 8.034, 23.886], [4.444, 1.306, 24.088], [8.821, 1.029, 24.312]]}}], "notes_on_the_results": {"notes": ["the search could add or remove atoms at the chemical potentials given, as if from a reservoir, and the interface energy includes what that gained; had the two crystals been their only source, with pure elements left over or the alloy's proportions shifted, the same cells would give 0.81 J/m², or less if those elements reacted in turn", "along (001) this ordered alloy is a stack of pure planes, and the search tried only three of each face's four endings, so which parent compound's layer meets the contact, and a surplus of up to a plane, may come from that limit or from only a slight preference"]}, "run_times": ["structure search with the learned potential PET-MAD, 2 runs (179 to 194 atoms): 880 to 1,105 s each on 16 vCPUs (AMD EPYC).", "r²SCAN relaxation in our DFT code, 2 runs (179 to 194 atoms): 160 to 170 s each on 60 vCPUs (AMD EPYC).", "r²SCAN single point in our DFT code (194 atoms): 427 s on 60 vCPUs (AMD EPYC).", "r²SCAN single point in our DFT code (179 atoms): 154 s on 60 vCPUs (AMD EPYC)."]}